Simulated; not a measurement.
{"formula": "Gd3Y5O12", "space_group": "P1", "property": "band gap and magnetic moments under pressure", "method": {"name": "r²SCAN, from cells of slightly less and more volume with the shape and atoms relaxed, at 0 K", "program": "dft", "known_error": "In our tests of r²SCAN on nine mostly stiff crystals without moments, the gap's dE/d ln V was on average 1.0 eV from the measured one and its dE/dP 7 meV per GPa, though a soft crystal's error per GPa can be many times that, and those tests say nothing of a magnet's slopes."}, "notes": ["The remaining notes are on the crystal's structure and ground state.", "The gap in r²SCAN is typically 20 to 30% too narrow, by our tests.", "r²SCAN can choose the wrong magnetic order, or give one to a crystal that really has none."], "caution": "The crystal's structure or ground state is in some doubt; see the notes after the results.", "values": {"gap_slope_with_pressure_meV_per_GPa": 14.7, "gap_slope_with_log_volume_eV": -2.15, "least_direct_gap_slope_with_log_volume_eV": -2.6, "log_moment_slope_with_log_volume": 0.02, "hydrostatic_bulk_modulus_GPa": 146}, "structure": {"cell": {"a": 9.242, "b": 9.25, "c": 9.251, "alpha": 109.49, "beta": 109.4, "gamma": 109.46}, "sites": [["Gd", "1a", 0, 0, 0], ["Gd", "1a", 0.0315, 0.7498, 0.2182], ["Gd", "1a", 0.2193, 0.968, 0.6878], ["Gd", "1a", 0.2836, 0.4677, 0.2509], ["Gd", "1a", 0.5017, 0.9365, 0.4358], ["Gd", "1a", 0.7816, 0.4668, 0.7489], ["Y", "1a", 0.0005, 0.4988, 0.5008], ["Y", "1a", 0.2492, 0.219, 0.4696], ["Y", "1a", 0.2513, 0.7161, 0.967], ["Y", "1a", 0.4679, 0.6848, 0.7191], ["Y", "1a", 0.4998, 0.4355, 0.936], ["Y", "1a", 0.5346, 0.2509, 0.2185], ["Y", "1a", 0.7171, 0.9681, 0.1848], ["Y", "1a", 0.7506, 0.2182, 0.9693], ["Y", "1a", 0.7508, 0.7173, 0.4668], ["Y", "1a", 0.9677, 0.1849, 0.7171], ["O", "1a", 0.0135, 0.7483, 0.9559], ["O", "1a", 0.0193, 0.2598, 0.9973], ["O", "1a", 0.0234, 0.4458, 0.7276], ["O", "1a", 0.2085, 0.4463, 0.4598], ["O", "1a", 0.2198, 0.2313, 0.7098], ["O", "1a", 0.2404, 0.6764, 0.1947], ["O", "1a", 0.2615, 0.7568, 0.7401], ["O", "1a", 0.2848, 0.2071, 0.2322], ["O", "1a", 0.2928, 0.993, 0.4801], ["O", "1a", 0.479, 0.9878, 0.2031], ["O", "1a", 0.4826, 0.178, 0.9399], ["O", "1a", 0.4907, 0.6862, 0.9797], ["O", "1a", 0.5144, 0.4899, 0.198], ["O", "1a", 0.5178, 0.4565, 0.6966], ["O", "1a", 0.5252, 0.7288, 0.5132], ["O", "1a", 0.7109, 0.1861, 0.7007], ["O", "1a", 0.7158, 0.9476, 0.9265], ["O", "1a", 0.7397, 0.4783, 0.4969], ["O", "1a", 0.7634, 0.9573, 0.4358], ["O", "1a", 0.7785, 0.4862, 0.0097], ["O", "1a", 0.7939, 0.2497, 0.2393], ["O", "1a", 0.9784, 0.704, 0.4271], ["O", "1a", 0.9795, 0.9812, 0.2416], ["O", "1a", 0.9859, 0.9454, 0.7349]], "relaxed_in": "r²SCAN", "starting_structure": "a calculated one from the Materials Project"}, "ground_state": {"method": "r²SCAN", "program": "dft", "energy_above_hull_meV_per_atom": 1, "band_gap_eV": 4.24, "magnetic_order": "ferrimagnetic", "kind_of_order_is_decided_in_this_method": false}, "notes_on_the_results": {"notes": ["With 2% less and more volume (steps of 0.02 in ln V), and the shape and atoms relaxed, in the same magnetic order, the pressure changes by +3.05 and −2.79 GPa, which is a bulk modulus of 146 GPa. Each 1% of volume changes a by 0.33%, b by 0.33% and c by 0.34%, and the angles too.", "The r²SCAN gap changes by +41 meV when squeezed and by −45 meV when stretched, so dE/d ln V is −2.15 eV and dE/dP is 14.7 meV per GPa.", "The least direct gap changes by +50 meV when squeezed and by −54 meV when stretched, so its dE/d ln V is −2.60 eV and its dE/dP is 17.8 meV per GPa.", "The integral of the spin density's size, which is 1.06 μB per atom, changes by −0.04% when squeezed and by +0.04% when stretched, so d ln m/d ln V is 0.02. The net moment doesn't change.", "The remaining notes are on the crystal's structure and ground state.", "The magnetic order is undecided, since the lowest states are too close to rank with confidence.", "The gap depends on the order: in r²SCAN and on the same k-points, another state, with opposed spins and no net moment, has a gap that is 0.06 eV wider."]}, "run_times": {"this_property": ["r²SCAN relaxation in a fixed cell, 9 runs (40 atoms, 4×4×4 k-mesh, spin-polarised): from 3.4 min (3 steps) to 8.1 min (4 steps) on 16 vCPUs (AMD EPYC), summing to 47 min.", "r²SCAN single point with band energies, 3 runs (40 atoms, 4×4×4 k-mesh, bands at 53 k-points, spin-polarised): 3.0 to 3.7 min each on 16 vCPUs (AMD EPYC), summing to 9.7 min.", "Together these used 15 vCPU-hours."]}}